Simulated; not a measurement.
{"formula": "TiP3TeO12", "space_group": "R3c", "property": "relaxed structure and formation energy", "method": {"name": "r²SCAN", "program": "dft", "known_error": "On oxides and halides in our tests, it missed measured formation enthalpies by 0.07 eV per atom and volumes by 1% on average. Its competing phases and elements may have used one too. Put on one zero, their energies agreed within 0.13 meV per atom in nine of ten, but about one magnetic run in fifty ended in another state."}, "notes": ["A learned potential took the relaxation's first steps, and DFT finished it. No distortion of lower symmetry was looked for, except any that an order of spins or orbitals brings, so the crystal may be unstable against one.", "The values with spin–orbit coupling rest on a further run, with no atom moved. All the others leave it out.", "The hull is built from a list of measured and predicted phases of these elements, in the same method. Most of those were relaxed by a learned potential and then loosely by DFT, which in a few left the potential's cell as it was.", "In our tests the cohesive energies of 22 transition metals missed by 0.4 eV per atom on average, and a compound carries its elements' errors in proportion.", "The states at the Fermi level are averaged over about 0.1 eV.", "A label such as O1 counts that element's sites, in the structure's order.", "Our list of phases has no other structure of this formula, so none was compared.", "The relaxed crystal is itself among the listed phases, one from the Materials Project."], "structure": {"cell": {"a": 8.622, "c": 22.158}, "sites": [["Ti", "6a", 0, 0, 0.0019], ["P", "18b", 0.0025, 0.2899, 0.1091], ["Te", "6a", 0, 0, 0.2151], ["O", "18b", 0.0234, 0.1954, 0.0549], ["O", "18b", 0.0167, 0.188, 0.7712], ["O", "18b", 0.1581, 0.4458, 0.8341], ["O", "18b", 0.1707, 0.4699, 0.1193]], "relaxed_in": "r²SCAN", "before_relaxation": {"source": "a calculated one from the Materials Project", "space_group": "R3c", "cell": {"a": 8.73, "c": 22.138}, "sites": [["Ti", "6a", 0, 0, 0], ["P", "18b", 0.002, 0.2882, 0.1091], ["Te", "6a", 0, 0, 0.2173], ["O", "18b", 0.0196, 0.1934, 0.0541], ["O", "18b", 0.0265, 0.1926, 0.7741], ["O", "18b", 0.1543, 0.452, 0.8353], ["O", "18b", 0.1668, 0.4715, 0.1175]]}}, "values": {"formation_energy_eV_per_atom": -2.201, "energy_above_hull_meV_per_atom": 53, "cohesive_energy_eV_per_atom": 5.21, "band_gap_eV": 0.0, "states_at_fermi_level_per_eV_per_atom": 0.09, "unenhanced_sommerfeld_coefficient_mJ_per_K2_per_mol_of_atoms": 0.2, "density_g_per_cm3": 3.22, "volume_Å3_per_atom": 13.99, "magnetic_order": "none", "formation_energy_with_spin_orbit_eV_per_atom": -2.196, "band_gap_with_spin_orbit_eV": 0.0, "states_at_fermi_level_with_spin_orbit_per_eV_per_atom": 0.09, "dimensions_of_bonding": 3, "is_polar": true, "nearest_neighbours_Å": {"P–O": 1.51, "Ti–O": 1.91, "Te–O": 1.99}, "neighbours": {"Ti": "6 O (3 at 1.91 and 3 at 1.98 Å) [TiO₆ octahedron]", "P": "4 O (1 at 1.51, 1 at 1.52 and 2 at 1.55 Å)", "Te": "6 O (3 at 1.99 and 3 at 2.04 Å) [TeO₆ octahedron, angles 85 to 96°]", "O1 and O4": "1 P at 1.51 to 1.52 Å and 1 Ti at 1.91 to 1.98 Å (P–O–Ti 153 to 160°)", "O2 and O3": "1 P at 1.55 Å and 1 Te at 1.99 to 2.04 Å (P–O–Te 145°)"}, "lowest_mixture_of_other_formulas": [{"formula": "TiP2O7", "space_group": "P2_1/c", "share_of_atoms": 0.588, "formation_energy_eV_per_atom": -2.691, "structure_is_by_analogy": true}, {"formula": "P2Te2O9", "space_group": "Cc", "share_of_atoms": 0.382, "formation_energy_eV_per_atom": -1.753, "structure_is_from": "the Materials Project"}, {"formula": "O2", "space_group": "C2/m", "share_of_atoms": 0.029, "formation_energy_eV_per_atom": -0.028, "structure_is_from": "the Materials Project"}], "energy_above_that_mixture_meV_per_atom": 53}, "notes_on_the_results": {"notes": ["Through its 6 O, Ti shares corners with 6 P. Through its 4 O, P shares corners with 2 Ti and 2 Te. Through its 6 O, Te shares corners with 6 P.", "The formation energy is relative to ω-Ti (lower in r²SCAN than its usual form), black P (measured enthalpies usually start from red P or else from white P, which lies higher), trigonal Te and O₂ molecules.", "No lower state came from starting with parallel or opposed spins.", "Its Fermi level lies about 1.1 eV above a gap of about 0.7 eV, with 2 electrons between them for every 34 atoms, and about 1.1 eV below a gap of about 0.4 eV, with 2 holes between them for every 34 atoms."]}, "run_times": {"relaxation_and_ground_state": ["The learned potential PET-MAD, first guess at the structure, which DFT may not use (34 atoms): 24 s on 4 vCPUs (AMD EPYC).", "r²SCAN single point, 2 runs (34 atoms): 27 s (4×4×4 k-mesh, light settings) and 36 s (25 k-points, spin-polarised) on 4 vCPUs (AMD EPYC).", "r²SCAN single point, 6 runs: from 18 s (34 atoms, 4×4×4 k-mesh, spin-polarised, light settings) to 82 s (68 atoms, 32 k-points, spin-polarised, light settings) on 16 vCPUs (AMD EPYC), summing to 3.2 min.", "r²SCAN relaxation, 2 runs (34 atoms): 24 s (108 k-points, 2 steps) and 26 s (50 k-points, 8 steps) on 16 vCPUs (AMD EPYC).", "r²SCAN single point with band energies (34 atoms, 100 k-points, bands at 65 k-points): 35 s on 16 vCPUs (AMD EPYC).", "r²SCAN single point with density of states (34 atoms, 50 k-points, 400-point k-mesh for the density of states): 32 s on 16 vCPUs (AMD EPYC).", "r²SCAN+SOC single point with density of states (34 atoms, 50 k-points, 400-point k-mesh for the density of states): 1.8 min on 16 vCPUs (AMD EPYC).", "Together these used 1.9 vCPU-hours."]}}